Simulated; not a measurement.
{"material": "amorphous Si₉₅B₅ oxynitride with 80% N", "family": "silicate glasses and oxynitrides", "design": {"base": "Si", "second": "B", "second_percent": 5, "third": null, "third_percent": 0, "fourth": null, "fourth_percent": 0, "nitrogen": 80}, "nominal_atomic_percent": {"B": 2.07, "N": 46.81, "O": 11.7, "Si": 39.41}, "method": "One cell of this glass, which learned potentials quenched from the melt and DFT then relaxed. One cell's values scatter about the glass's. Springs kept the hot anions from pairing. So fast a quench leaves more disorder than a real glass has, and the composition may really crystallise or unmix. VASP then calculated the cells in r²SCAN+rVV10 at one k-point, without spin. A cell counts as relaxed if no force is over 0.15 eV/Å. A learned potential proposes how the ions follow a strain or a field, and directions in which it slides are pinned. That can leave one cell's modulus a fifth too high. The moduli are Voigt's averages, an upper bound. Neighbours are counted within 1.32 times the cation's usual distance to its three nearest anions, and their means are over the cations. The mean bond length averages each kind of bond's median. The formation energy is from the elements' crystals and molecules, whose runs had their own cutoff and k-meshes, with no correction. The electrons' responses are plain r²SCAN's. The spectrum is of independent electrons on a finer mesh, with the empty bands raised by HSE06's shift. Tauc's line is fitted where α is 30,000 to 200,000 per cm, and no gap is given where it ends well below the cells' lowest transitions. The index is at 633 nm, from ε∞ in a finite field, with that spectrum's dispersion.", "check_against_measurements": {"summary": "Against measurements on dense films and bulk glasses of oxides and oxynitrides, this method's mean error, and its root-mean-square error in a change, were: density 1% low and 5% (45 cases); Young's modulus 18% low and 21% (29 cases); index 1% high and 3% (34 cases); dielectric constant κ 3% low and 37% (76 cases); Tauc gap 13% low and 23% (31 cases, and 1 with no value). Over amorphous materials of all sorts, they were 1% high and 2% for 50 bond lengths, and 1% high and 13% for 53 coordination numbers. No formation energy or thermal conductivity was compared.", "properties": {"density": {"bar": "met", "least_change_taken_as_resolved": "12%"}, "Young's modulus": {"bar": "missed, with an error in a change of 21% (23% among films), against a bar of 11% and 64% for predicting no change", "least_change_taken_as_resolved": "26%"}, "refractive index": {"bar": "missed, with an error in a change of 4.1% among films, against a bar of 3.5% and 19% for predicting no change", "least_change_taken_as_resolved": "7%"}, "dielectric constant κ": {"bar": "missed, with an error in a change of 37% (45% among films), against a bar of 15% and 90% for predicting no change", "least_change_taken_as_resolved": "57%"}, "Tauc gap": {"bar": "missed, with an error in a change of 23%, against a bar of 9% and 39% for predicting no change", "least_change_taken_as_resolved": "26%"}, "mean bond length": {"bar": "missed, with an error in a change of 2.7% among films, against a bar of 2% and 22% for predicting no change", "least_change_taken_as_resolved": "4%"}, "mean coordination number": {"bar": "missed, with an error in a change of 13% (15% among films), against a bar of 10% and 69% for predicting no change", "least_change_taken_as_resolved": "17%"}}}, "caution": "Some of these results are doubtful; see the notes after them.", "atoms_in_the_cell": {"B": 2, "N": 48, "O": 11, "Si": 40}, "density_g_per_cm3": 2.894, "youngs_modulus_gpa": 231.186, "mean_coordination": 3.952, "mean_bond_length_angstrom": 1.716, "formation_energy_ev_per_atom": -1.36, "bulk_modulus_gpa": 167.363, "shear_modulus_gpa": 91.034, "failures": [], "structure_from_the_learned_potential": {"cubic_cell_side_angstrom": 10.465, "positions_angstrom": {"B": [[0.275, 8.457, 7.968], [9.599, 8.271, 5.502]], "N": [[0.157, 5.421, 5.038], [8.008, 5.742, 3.949], [6.696, 4.262, 5.747], [6.627, 8.922, 2.553], [1.774, 8.132, 7.868], [10.069, 8.832, 9.226], [3.633, 5.931, 7.467], [8.417, 0.45, 3.394], [4.441, 8.327, 6.705], [5.116, 4.61, 4.012], [4.332, 8.077, 3.819], [3.253, 6.737, 9.905], [7.278, 3.008, 0.119], [7.916, 0.154, 0.503], [6.478, 6.117, 7.953], [9.983, 2.477, 7.67], [7.792, 1.394, 5.987], [9.778, 1.921, 1.626], [3.916, 0.058, 3.064], [0.838, 3.761, 2.934], [10.009, 7.819, 6.713], [7.298, 8.279, 9.819], [10.372, 6.608, 2.598], [2.061, 2.217, 0.948], [1.734, 8.589, 3.224], [5.956, 6.805, 5.523], [10.289, 3.585, 10.015], [9.244, 8.59, 4.239], [0.774, 5.61, 8.056], [4.786, 8.446, 1.064], [2.584, 5.76, 3.288], [6.495, 9.578, 5.073], [3.127, 0.89, 7.795], [2.241, 3.516, 8.259], [4.243, 3.343, 6.698], [5.507, 1.434, 9.64], [5.963, 1.495, 2.076], [8.88, 5.103, 6.686], [8.867, 4.506, 1.714], [2.427, 9.789, 5.493], [9.006, 3.172, 4.168], [0.413, 0.735, 9.878], [7.164, 3.228, 8.026], [3.486, 2.881, 3.172], [10.164, 9.479, 1.579], [5.396, 1.772, 4.793], [4.811, 4.258, 9.365], [8.515, 0.447, 8.345]], "O": [[4.25, 9.425, 9.211], [0.512, 10.41, 7.227], [2.099, 9.046, 0.25], [1.813, 1.933, 5.981], [2.329, 7.166, 5.418], [1.487, 1.003, 3.447], [7.838, 7.035, 1.534], [4.277, 4.978, 1.447], [8.302, 5.449, 9.677], [5.951, 6.377, 0.116], [5.648, 0.361, 7.285]], "Si": [[4.877, 9.179, 2.591], [1.955, 2.408, 2.576], [6.442, 5.506, 4.584], [6.08, 3.042, 9.362], [3.572, 8.445, 10.326], [6.211, 0.649, 5.82], [2.743, 8.372, 6.42], [8.998, 4.74, 4.987], [4.484, 5.566, 10.458], [9.068, 0.391, 1.756], [8.266, 1.995, 7.555], [10.193, 0.877, 8.344], [6.562, 8.032, 1.026], [2.801, 7.344, 3.857], [2.871, 2.435, 7.105], [8.656, 4.058, 0.084], [2.379, 10.147, 3.759], [3.773, 4.344, 8.013], [4.606, 0.409, 8.567], [7.658, 9.414, 3.805], [9.713, 3.311, 2.574], [0.592, 9.592, 0.031], [5.314, 8.321, 5.2], [6.634, 1.418, 0.602], [7.316, 4.74, 7.236], [8.348, 9.643, 9.542], [10.332, 6.028, 6.653], [8.722, 6.038, 2.404], [0.544, 2.181, 0.363], [5.265, 3.411, 5.313], [1.949, 0.43, 6.619], [2.28, 6.557, 8.411], [7.157, 6.592, 9.429], [0.096, 8.308, 2.819], [0.536, 3.837, 8.463], [3.823, 4.551, 2.936], [4.731, 1.605, 3.131], [5.114, 6.745, 7.04], [8.359, 1.711, 4.477], [0.936, 5.372, 3.475]]}}, "structure_relaxed_by_dft": {"cubic_cell_side_angstrom": 10.458, "positions_angstrom": {"B": [[0.272, 8.442, 7.96], [9.6, 8.262, 5.491]], "N": [[0.159, 5.408, 5.038], [8.014, 5.738, 3.949], [6.699, 4.261, 5.743], [6.628, 8.909, 2.553], [1.769, 8.129, 7.862], [10.058, 8.825, 9.217], [3.628, 5.943, 7.473], [8.417, 0.445, 3.392], [4.434, 8.324, 6.692], [5.127, 4.608, 4.0], [4.335, 8.07, 3.809], [3.251, 6.734, 9.916], [7.271, 3.001, 0.117], [7.905, 0.152, 0.5], [6.475, 6.117, 7.946], [9.967, 2.482, 7.679], [7.789, 1.38, 5.987], [9.775, 1.917, 1.62], [3.912, 0.061, 3.073], [0.835, 3.759, 2.933], [10.005, 7.812, 6.705], [7.297, 8.267, 9.81], [10.369, 6.6, 2.596], [2.076, 2.221, 0.954], [1.736, 8.588, 3.211], [5.96, 6.803, 5.523], [10.29, 3.583, 10.019], [9.251, 8.582, 4.223], [0.774, 5.61, 8.058], [4.794, 8.461, 1.056], [2.587, 5.757, 3.281], [6.488, 9.573, 5.066], [3.117, 0.892, 7.777], [2.234, 3.523, 8.238], [4.236, 3.353, 6.687], [5.491, 1.433, 9.633], [5.961, 1.474, 2.08], [8.878, 5.09, 6.695], [8.86, 4.498, 1.72], [2.409, 9.782, 5.482], [8.995, 3.166, 4.169], [0.43, 0.735, 9.866], [7.136, 3.215, 8.014], [3.485, 2.883, 3.186], [10.153, 9.472, 1.575], [5.393, 1.77, 4.793], [4.805, 4.264, 9.358], [8.504, 0.446, 8.344]], "O": [[4.238, 9.409, 9.192], [0.497, 10.412, 7.206], [2.089, 9.036, 0.251], [1.805, 1.946, 5.966], [2.327, 7.164, 5.403], [1.478, 1.006, 3.439], [7.833, 7.028, 1.531], [4.285, 4.976, 1.454], [8.289, 5.426, 9.665], [5.945, 6.375, 0.12], [5.635, 0.361, 7.281]], "Si": [[4.881, 9.184, 2.591], [1.958, 2.412, 2.578], [6.449, 5.508, 4.584], [6.068, 3.042, 9.357], [3.566, 8.444, 10.324], [6.21, 0.646, 5.818], [2.737, 8.367, 6.413], [8.988, 4.725, 4.996], [4.481, 5.563, 10.456], [9.06, 0.391, 1.751], [8.251, 1.989, 7.555], [10.184, 0.877, 8.341], [6.564, 8.034, 1.022], [2.803, 7.345, 3.842], [2.867, 2.439, 7.094], [8.658, 4.045, 0.092], [2.369, 10.141, 3.754], [3.767, 4.351, 8.004], [4.591, 0.407, 8.559], [7.656, 9.404, 3.805], [9.705, 3.301, 2.578], [0.583, 9.582, 0.029], [5.312, 8.313, 5.193], [6.625, 1.411, 0.601], [7.31, 4.733, 7.242], [8.337, 9.633, 9.534], [10.328, 6.017, 6.648], [8.721, 6.033, 2.403], [0.563, 2.175, 0.366], [5.265, 3.411, 5.304], [1.936, 0.436, 6.6], [2.274, 6.562, 8.42], [7.153, 6.581, 9.423], [0.099, 8.303, 2.812], [0.531, 3.836, 8.46], [3.822, 4.551, 2.941], [4.727, 1.605, 3.133], [5.11, 6.748, 7.038], [8.38, 1.694, 4.488], [0.934, 5.372, 3.469]]}}, "notes_on_the_results": {"known_limit": "Over the 6 cells of amorphous Si₉₅B₅ oxynitride with 80% N, 2 of the 12 B atoms have only two neighbours. The learned potential's fast quench often leaves such atoms, so boron's coordination here, and the properties that depend on it, needn't be a real glass's."}, "run_times": ["melt and quench on the learned potential PET-MAD-S 1.6 (with VASP's single points, to correct its pressure), 6 runs (99 to 101 atoms): 3,692 to 7,704 s each on 4 vCPUs (Intel Xeon).", "r²SCAN+rVV10 relaxation in VASP, 6 runs (99 to 101 atoms): 167 to 698 s each on 16 vCPUs (AMD EPYC, Intel Xeon).", "r²SCAN response to a field in VASP, 4 runs (99 to 101 atoms): 848 to 952 s each on 16 vCPUs (AMD EPYC).", "r²SCAN+rVV10 force constants in VASP, 4 runs (99 to 101 atoms): 463 to 777 s each on 16 vCPUs (AMD EPYC, Intel Xeon).", "r²SCAN+rVV10 elastic constants in VASP, 6 runs (99 to 101 atoms): 443 to 1,019 s each on 16 vCPUs (AMD EPYC, Intel Xeon).", "HSE06 levels in VASP, 4 runs (99 to 101 atoms): 110 to 166 s each on 16 vCPUs (AMD EPYC).", "r²SCAN optical spectrum in VASP, 4 runs (99 to 101 atoms): 214 to 507 s each on 16 vCPUs (AMD EPYC, Intel Xeon)."]}